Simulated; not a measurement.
{"formula": "CaRh2P2", "space_group": "P3_221", "property": "orbital make-up of the electronic states", "method": {"name": "r²SCAN, with Löwdin's projections of the states", "program": "our DFT code", "known_error": "In our tests on 61 crystals, our DFT code and VASP agreed within 0.05 eV on a centre and 1 point on a share nine times in ten, but another choice of orbitals often changes a share by 10 to 60% of itself, and typically moves a centre by 0.1 eV, or by 0.3 for an early metal's d and 0.7 for a metal's p."}, "notes": ["Our DFT code projects the states on free atoms' orbitals, made orthogonal by Löwdin's method, and our own script averages over energy, so counts and shares are approximate.", "A shell's centre is the mean energy of the middle 80% of its filled states, over all its element's atoms, and its marks are the means around their 10% and 90% points. Its count includes its share of the bonds, so a formally empty shell has one too.", "Energies are from the valence-band top, and states are counted down to −12 eV, or −17 for P 3p. A shell may have gaps between its marks, so its centre is a mean and needn't be a level. Weight in a distant band can pull a mark far out, and the centre too.", "The shares of the highest filled and the lowest empty state are means over any states that are degenerate with them. Those within 0.3 eV can differ, since a flatter band nearby can outweigh that state.", "The rest of the states lies in shells that aren't named, such as most elements' outer s, or in no orbital, as between the atoms. Most metals' empty p shells aren't projected on, so their neighbours' counts and shares take in part of that weight.", "The empty d shell of Ca is projected on for the shares, and not for the counts.", "The d shell of Ca is wide enough to take in part of the neighbours' states, so its weight in the filled states can be too high."], "caution": "The crystal's structure or ground state is in some doubt; see the notes after the results.", "structure": {"cell": {"a": 6.617, "c": 6.97}, "sites": [["Ca", "3a", 0.3965, 0, "2/3"], ["Rh", "3a", 0.8671, 0, "2/3"], ["Rh", "3b", 0.4781, 0, "1/6"], ["P", "6c", 0.1114, 0.7732, 0.0423]], "relaxed_in": "r²SCAN", "starting_structure": "a calculated one from the Open Quantum Materials Database"}, "values": {"filled_shells": {"Rh 4d": {"electrons_per_atom": 8.3, "centre_eV": -3.42, "lower_mark_eV": -5.9, "upper_mark_eV": -1.4}, "P 3p": {"electrons_per_atom": 3.7, "centre_eV": -4.35, "lower_mark_eV": -6.4, "upper_mark_eV": -1.0}}, "shares_within_0.3_eV_of_the_valence_band_top_percent": {"Rh 4d": 42, "P 3p": 34, "Ca 3d": 14, "the rest": 11}, "shares_within_0.3_eV_of_the_conduction_band_bottom_percent": {"Rh 4d": 54, "P 3p": 23, "Ca 3d": 10, "the rest": 13}, "shares_of_the_highest_filled_state_percent": {"Rh 4d": 40, "P 3p": 34, "Ca 3d": 17, "the rest": 9}, "shares_of_the_lowest_empty_state_percent": {"Rh 4d": 66, "P 3p": 9, "Ca 3d": 7, "the rest": 18}}, "ground_state": {"method": "r²SCAN", "program": "our DFT code", "energy_above_hull_meV_per_atom": 0, "magnetic_order": "none"}, "notes_on_the_results": {"notes": ["The remaining notes are on the crystal's structure and ground state.", "Learned potentials relaxed some other structures of this formula and put them higher, and DFT didn't calculate them, so one may still be lower.", "In r²SCAN, a gap as narrow as this crystal's is often half the real one, or less."]}, "run_times": {"this_property": ["Our DFT code, r²SCAN single point with density of states, 2 runs (15 atoms, 5×5×5 k-mesh, 800-point k-mesh for the density of states): 20 to 76 s each on 16 vCPUs.", "Of these, the runs added for the analysis of the shells (methods run: r²SCAN) used 20 vCPU-minutes.", "Of these, the runs added for the analysis of the band edges (methods run: r²SCAN) used 5.3 vCPU-minutes.", "A calculation may also rest on runs that weren't added for it."]}}